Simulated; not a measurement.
{"formula": "Zr3Ag", "space_group": "Imm2", "property": "electric field gradients and quadrupole couplings", "method": {"name": "r²SCAN", "program": "dft", "known_error": "In our tests on 74 crystals, 83 quadrupole couplings of various elements lay typically 10% from the measured ones, and within 25% four times in five, though small ones can be far off."}, "notes": ["The gradients are for atoms at rest. Vzz is the tensor's principal value of largest size. A coupling is the size of eQVzz/h, for the isotope's tabulated quadrupole moment Q (Stone, IAEA, INDC(NDS)-0833, 2021). A site's number counts its element's sites in the structure's order."], "caution": "Some of these results are doubtful; see the notes after them.", "structure": {"cell": {"a": 3.205, "b": 9.969, "c": 5.422}, "sites": [["Zr", "2a", 0, 0, 0], ["Zr", "4d", 0, 0.2281, 0.3937], ["Ag", "2b", 0, 0.5, 0.0484]], "relaxed_in": "r²SCAN", "starting_structure": "a calculated one from the Alexandria database"}, "values": {"sites": {"Zr1": {"Vzz_1e21_V_per_m2": 0.66, "asymmetry": 0.61, "Vzz_axis": "along c", "isotope": "91Zr", "quadrupole_coupling_size_MHz": 2.81, "highest_NQR_line_MHz": 0.793}, "Zr2": {"Vzz_1e21_V_per_m2": 3.31, "asymmetry": 0.49, "Vzz_axis": "towards a neighbouring Zr", "isotope": "91Zr", "quadrupole_coupling_size_MHz": 14.1, "highest_NQR_line_MHz": 4.05}, "Ag": {"Vzz_1e21_V_per_m2": 7.08, "asymmetry": 0.49}}}, "ground_state": {"method": "r²SCAN", "program": "dft", "energy_above_hull_meV_per_atom": 89, "magnetic_order": "none"}, "notes_on_the_results": {"notes": ["At Ag, a coarser mesh of k-points may change the gradient by up to a quarter, or by 0.04 × 10²¹ V/m² where it is small.", "The remaining notes are on the crystal's structure and ground state.", "Another structure of this formula, one built by analogy with a form of Zr₃Au, in space group Pm-3n, lies 24 meV per atom below the crystal."]}, "run_times": {"this_property": ["r²SCAN single point with electric field gradients, 2 runs (4 atoms): 20 s (5,184 k-points) and 38 s (12,288 k-points) on 16 vCPUs (AMD EPYC)."]}}